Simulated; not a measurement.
{"material": "ScPd on Si(110)", "family": "metallic compounds on silicon and germanium", "design": {"semiconductor": "Si", "face": "(110)", "contact": "ScPd"}, "name": "ScPd on Si(110)", "semiconductor": "Si", "semiconductor_face": "(110)", "contact": "ScPd", "contact_structure": "relaxed from COD 1523179", "contact_space_group": "Pm-3m", "spin": "none, so any magnetic order is left out", "terminating_element": null, "segregated_element": null, "method": "Periodic cells of alternating semiconductor and contact, each with two interfaces and its own orientation of the contact, which takes the strain. The learned potential PET-MAD chose each cell's endings and arrangement. Our DFT code then relaxed all but the semiconductor's middle in r²SCAN (PAW, 480 eV). A barrier joins r²SCAN's Fermi level to the bulk's HSE06 band edges through the electrostatic potential in that middle, with spin–orbit coupling in the valence edge. It and the interface energy are means of the cell's two interfaces. The interface energy is against the bulk semiconductor and the strained contact, whose strain energy is the learned potential's, at the chemical potentials given, which are in the middle of any range that is left free, and against the pure element for any added atoms. That with no reservoir has each cell at the potentials that favour it least, of those that the two crystals allow. A relaxation has settled once its forces are under 0.12 eV/Å and the next step promises under 0.03 eV, or once they are under 0.35 eV/Å and two steps have gained under 0.03 eV.", "check_against_measurements": {"summary": "This method failed its comparison with measurements on such contacts. Against published barriers of 12 compound contacts on Si and Ge, half of them sputtered nitrides and most with one reading, it was 0.30 eV off (root mean square). The difference between two contacts was 0.36 eV off, which is worse than the 0.26 eV of predicting none, and had the right sign in only 7 of 18 pairs that differ by 0.2 eV or more. Three of the nitrides, including the worst miss, had an amorphous layer at the interface, which the calculation lacks, but it fails without them too. SiGe and interface energies are unchecked. So these values are this method's, and aren't known to be a real contact's.", "properties": {}}, "notes": ["every interface is clean and at 0 K; the search lets the outer 3 to 4 Å of each crystal mix, which for a reactive metal can take up most or all of the contact, as that may be only 11 Å thick", "the search is short and can miss the lowest arrangement, and the barriers have no image lowering or band bending", "the k-mesh is shifted to leave out the zone's centre, so states at a band's very edge aren't sampled; a negative barrier means that the Fermi level lies in the band, and its size is rough", "VASP supplied the band edges' small steps from the k-mesh to the true extrema, and the spin–orbit shift"], "caution": "Some of these results are doubtful; see the notes after them.", "electron_barrier_eV": 0.41, "hole_barrier_eV": 0.71, "hse06_band_gap_eV": 1.12, "interface_energy_J_per_m2": 0.35, "interface_energy_with_no_reservoir_J_per_m2": 0.7, "values_are": "means over the cells", "cells_without_a_result": 0, "barrier_standard_error_eV": 0.08, "barrier_standard_error_is": "from the difference between a cell's two interfaces", "chemical_potentials_against_the_elements_eV": {"Si": 0.0, "Sc": -0.93, "Pd": -0.93}, "cells": [{"contact_face": "(110)", "contact_strains_percent": [-4.6, -4.6], "area_angstrom2": 41.8, "formula": "Pd18Sc20Si56", "electron_barrier_eV": 0.5, "hole_barrier_eV": 0.61, "interface_energy_J_per_m2": -0.02, "k_mesh": [6, 4, 1], "largest_force_eV_per_angstrom": 0.1, "relaxation_settled": true, "thickest_mixed_layer_angstrom": 3.6, "contact_atoms": 38, "contact_atoms_over_3.6_angstrom_from_the_semiconductors": 20, "structure_from_the_learned_potential": {"lattice_angstrom": [[0.0, 5.44, 0.0], [-7.693, 0.0, 0.0], [3.53, 0.715, 42.368]], "species": ["Sc", "Sc", "Sc", "Pd", "Pd", "Pd", "Pd", "Pd", "Pd", "Sc", "Sc", "Sc", "Si", "Si", "Si", "Si", "Si", "Si", "Si", "Si", "Si", "Si", "Si", "Si", "Si", "Si", "Si", "Si", "Si", "Si", "Si", "Si", "Si", "Si", "Si", "Si", "Si", "Si", "Si", "Si", "Si", "Si", "Si", "Si", "Si", "Si", "Si", "Si", "Si", "Si", "Si", "Si", "Si", "Si", "Si", "Si", "Si", "Si", "Si", "Si", "Si", "Si", "Si", "Si", "Sc", "Sc", "Pd", "Si", "Sc", "Si", "Si", "Pd", "Sc", "Sc", "Pd", "Si", "Pd", "Sc", "Sc", "Pd", "Pd", "Sc", "Sc", "Sc", "Sc", "Pd", "Pd", "Pd", "Sc", "Sc", "Sc", "Pd", "Pd", "Pd"], "cartesian_positions_angstrom": [[-6.699, 0.692, -16.276], [-4.117, 2.536, -16.255], [-1.614, 4.273, -16.254], [-6.714, 3.414, -16.043], [-4.124, 5.282, -15.869], [-1.597, 1.534, -15.898], [-5.334, 1.714, -13.957], [-0.398, 5.108, -13.962], [-2.864, 3.403, -13.92], [-0.212, 2.343, -13.615], [-5.522, 4.477, -13.609], [-2.861, 0.684, -13.334], [-5.725, 2.605, -11.626], [-0.016, 4.22, -11.633], [-1.912, 2.74, -11.517], [-3.826, 4.084, -11.513], [-7.681, 5.448, -9.624], [-5.763, 1.368, -9.626], [-1.913, 1.362, -9.609], [-3.839, 0.015, -9.602], [-5.761, 2.732, -7.702], [-7.687, 4.078, -7.702], [-1.919, 2.722, -7.685], [-3.836, 4.086, -7.685], [-5.766, 1.363, -5.777], [-1.919, 1.36, -5.765], [-3.844, 0.004, -5.764], [0.003, 0.002, -5.774], [-3.846, 4.08, -3.846], [0.0, 4.08, -3.846], [-1.923, 2.72, -3.846], [-5.77, 2.72, -3.846], [-1.923, 1.36, -1.923], [-5.77, 1.36, -1.923], [0.0, 0.0, -1.923], [-3.846, 0.0, -1.923], [0.0, 4.08, 0.0], [-3.846, 4.08, 0.0], [-5.77, 2.72, 0.0], [-1.923, 2.72, 0.0], [-5.77, 1.36, 1.923], [-1.923, 1.36, 1.923], [-3.846, 0.0, 1.923], [0.0, 0.0, 1.923], [-3.846, 4.08, 3.846], [0.0, 4.08, 3.846], [-1.923, 2.72, 3.846], [-5.77, 2.72, 3.846], [-1.925, 1.355, 5.76], [-5.772, 1.356, 5.773], [-0.003, -0.004, 5.78], [-3.849, -0.004, 5.77], [-1.927, 2.716, 7.676], [-3.854, 4.068, 7.687], [-5.778, 2.713, 7.702], [-7.695, 4.074, 7.714], [-1.95, 1.349, 9.589], [-3.861, -0.017, 9.611], [-5.759, 1.36, 9.634], [-7.7, 0.017, 9.641], [-2.009, 2.695, 11.508], [-3.872, 4.137, 11.582], [-7.689, 4.062, 11.553], [-5.68, 2.628, 11.628], [-2.902, 0.627, 13.32], [-0.171, 2.067, 13.383], [-5.261, 1.645, 13.86], [-0.541, 4.793, 13.848], [-5.328, 4.281, 14.143], [-2.564, 3.254, 14.424], [-6.622, 0.957, 15.736], [-1.33, 1.008, 15.825], [-0.304, 3.654, 16.292], [-3.984, 1.676, 16.378], [-3.182, 4.391, 16.52], [-5.533, 4.664, 17.003], [-1.769, 2.547, 18.355], [-6.868, 1.441, 18.482], [-1.802, 5.318, 18.731], [-4.379, 0.571, 19.006], [-6.957, 4.139, 18.996], [-4.234, 3.304, 19.092], [-3.162, 1.386, 21.334], [-0.682, 3.126, 21.052], [-5.776, 5.09, 21.3], [-3.19, 4.154, 21.487], [-0.619, 0.425, 21.359], [-5.753, 2.342, 21.264], [-1.862, 5.028, 23.814], [-7.037, 1.391, 23.798], [-4.492, 3.216, 23.804], [-1.888, 2.333, 23.57], [-7.054, 4.074, 23.487], [-4.458, 0.506, 23.643]]}, "structure_relaxed_in_r2scan": {"lattice_angstrom": [[0.0, 5.44, 0.0], [-7.693, 0.0, 0.0], [3.519, 0.733, 42.45]], "species": ["Sc", "Sc", "Sc", "Pd", "Pd", "Pd", "Pd", "Pd", "Pd", "Sc", "Sc", "Sc", "Si", "Si", "Si", "Si", "Si", "Si", "Si", "Si", "Si", "Si", "Si", "Si", "Si", "Si", "Si", "Si", "Si", "Si", "Si", "Si", "Si", "Si", "Si", "Si", "Si", "Si", "Si", "Si", "Si", "Si", "Si", "Si", "Si", "Si", "Si", "Si", "Si", "Si", "Si", "Si", "Si", "Si", "Si", "Si", "Si", "Si", "Si", "Si", "Si", "Si", "Si", "Si", "Sc", "Sc", "Pd", "Si", "Sc", "Si", "Si", "Pd", "Sc", "Sc", "Pd", "Si", "Pd", "Sc", "Sc", "Pd", "Pd", "Sc", "Sc", "Sc", "Sc", "Pd", "Pd", "Pd", "Sc", "Sc", "Sc", "Pd", "Pd", "Pd"], "cartesian_positions_angstrom": [[-6.702, 0.69, -16.321], [-4.118, 2.526, -16.323], [-1.614, 4.275, -16.322], [-6.715, 3.408, -16.033], [-4.132, 5.288, -15.856], [-1.589, 1.52, -15.888], [-5.305, 1.74, -13.942], [-0.433, 5.077, -13.95], [-2.864, 3.398, -13.935], [-0.192, 2.291, -13.643], [-5.545, 4.517, -13.644], [-2.869, 0.681, -13.389], [-5.725, 2.629, -11.634], [-0.025, 4.19, -11.637], [-1.918, 2.716, -11.525], [-3.832, 4.104, -11.521], [-7.683, 5.44, -9.638], [-5.767, 1.374, -9.638], [-1.914, 1.36, -9.602], [-3.843, 0.013, -9.597], [-5.765, 2.727, -7.705], [-7.688, 4.082, -7.707], [-1.918, 2.722, -7.685], [-3.842, 4.087, -7.683], [-5.768, 1.364, -5.778], [-1.92, 1.362, -5.766], [-3.845, 0.003, -5.763], [0.003, 0.0, -5.777], [-3.846, 4.08, -3.846], [0.0, 4.08, -3.846], [-1.923, 2.72, -3.846], [-5.77, 2.72, -3.846], [-1.923, 1.36, -1.923], [-5.77, 1.36, -1.923], [0.0, 0.0, -1.923], [-3.846, 0.0, -1.923], [0.0, 4.08, 0.0], [-3.846, 4.08, 0.0], [-5.77, 2.72, 0.0], [-1.923, 2.72, 0.0], [-5.77, 1.36, 1.923], [-1.923, 1.36, 1.923], [-3.846, 0.0, 1.923], [0.0, 0.0, 1.923], [-3.846, 4.08, 3.846], [0.0, 4.08, 3.846], [-1.923, 2.72, 3.846], [-5.77, 2.72, 3.846], [-1.924, 1.357, 5.763], [-5.774, 1.359, 5.775], [-0.001, -0.004, 5.781], [-3.851, -0.004, 5.772], [-1.923, 2.718, 7.679], [-3.853, 4.071, 7.692], [-5.776, 2.713, 7.706], [-7.692, 4.079, 7.717], [-1.947, 1.352, 9.587], [-3.86, -0.014, 9.614], [-5.756, 1.364, 9.642], [-7.701, 0.015, 9.648], [-2.03, 2.668, 11.529], [-3.86, 4.162, 11.596], [-7.685, 4.035, 11.541], [-5.659, 2.634, 11.63], [-2.873, 0.58, 13.462], [-0.16, 2.034, 13.398], [-5.271, 1.59, 13.813], [-0.482, 4.773, 13.798], [-5.333, 4.247, 14.146], [-2.565, 3.253, 14.432], [-6.62, 0.949, 15.724], [-1.318, 1.08, 15.877], [-0.316, 3.7, 16.295], [-4.032, 1.729, 16.375], [-3.191, 4.432, 16.51], [-5.532, 4.65, 16.976], [-1.788, 2.553, 18.356], [-6.879, 1.433, 18.475], [-1.788, 5.299, 18.761], [-4.362, 0.58, 18.957], [-6.929, 4.101, 18.957], [-4.242, 3.316, 19.103], [-3.165, 1.405, 21.318], [-0.675, 3.12, 21.059], [-5.777, 5.085, 21.279], [-3.177, 4.166, 21.49], [-0.634, 0.416, 21.386], [-5.751, 2.335, 21.279], [-1.889, 5.052, 23.866], [-7.05, 1.382, 23.833], [-4.502, 3.225, 23.846], [-1.893, 2.348, 23.549], [-7.074, 4.064, 23.457], [-4.47, 0.525, 23.592]]}}, {"contact_face": "(110)", "contact_strains_percent": [1.2, 1.2], "area_angstrom2": 62.8, "formula": "Pd24Sc24Si78", "electron_barrier_eV": 0.54, "hole_barrier_eV": 0.58, "interface_energy_J_per_m2": 0.53, "k_mesh": [4, 4, 1], "largest_force_eV_per_angstrom": 0.095, "relaxation_settled": true, "thickest_mixed_layer_angstrom": 0.0, "contact_atoms": 48, "contact_atoms_over_3.6_angstrom_from_the_semiconductors": 32, "structure_from_the_learned_potential": {"lattice_angstrom": [[3.846, 5.44, 0.0], [-7.693, 5.44, 0.0], [-0.058, -1.58, 38.726]], "species": ["Sc", "Sc", "Sc", "Sc", "Pd", "Pd", "Pd", "Pd", "Pd", "Pd", "Sc", "Sc", "Pd", "Pd", "Sc", "Sc", "Si", "Si", "Si", "Si", "Si", "Si", "Si", "Si", "Si", "Si", "Si", "Si", "Si", "Si", "Si", "Si", "Si", "Si", "Si", "Si", "Si", "Si", "Si", "Si", "Si", "Si", "Si", "Si", "Si", "Si", "Si", "Si", "Si", "Si", "Si", "Si", "Si", "Si", "Si", "Si", "Si", "Si", "Si", "Si", "Si", "Si", "Si", "Si", "Si", "Si", "Si", "Si", "Si", "Si", "Si", "Si", "Si", "Si", "Si", "Si", "Si", "Si", "Si", "Si", "Si", "Si", "Si", "Si", "Si", "Si", "Si", "Si", "Si", "Si", "Si", "Si", "Si", "Si", "Sc", "Sc", "Pd", "Pd", "Sc", "Sc", "Pd", "Pd", "Pd", "Pd", "Pd", "Pd", "Sc", "Sc", "Sc", "Sc", "Sc", "Pd", "Sc", "Pd", "Sc", "Pd", "Sc", "Pd", "Sc", "Pd", "Sc", "Pd", "Sc", "Pd", "Sc", "Pd"], "cartesian_positions_angstrom": [[-1.891, 2.126, -16.034], [0.022, 4.936, -15.952], [-5.737, 4.918, -15.859], [-3.838, 7.546, -15.858], [-1.074, 7.519, -15.886], [3.036, 4.977, -15.826], [0.945, 2.114, -15.826], [-2.825, 4.935, -15.823], [-0.958, 3.472, -13.923], [-2.871, 8.91, -13.774], [-3.892, 3.378, -13.757], [1.964, 3.687, -13.713], [1.16, 6.373, -13.725], [-4.721, 6.24, -13.458], [-1.854, 6.049, -13.349], [0.109, 0.899, -13.348], [-2.046, 2.717, -11.714], [0.074, 3.954, -11.663], [-1.82, 8.318, -11.569], [-3.909, 9.47, -11.565], [-5.672, 7.826, -11.483], [-3.851, 4.462, -11.457], [0.018, 5.385, -9.729], [1.891, 6.825, -9.721], [-1.84, 6.857, -9.677], [3.793, 5.427, -9.652], [-5.794, 6.734, -9.472], [-3.78, 5.542, -9.452], [-1.914, 2.697, -7.734], [-0.012, 4.095, -7.735], [-1.89, 8.19, -7.718], [-3.855, 9.513, -7.713], [1.902, 2.742, -7.643], [-3.803, 4.08, -7.634], [-1.913, 6.82, -5.784], [-5.773, 6.794, -5.751], [-1.918, 1.355, -5.787], [-3.833, 5.458, -5.743], [0.001, -0.009, -5.777], [-0.006, 5.44, -5.788], [-3.846, 4.08, -3.846], [-3.846, 9.519, -3.846], [0.0, 4.08, -3.846], [-1.923, 8.159, -3.846], [1.923, 2.72, -3.846], [-1.923, 2.72, -3.846], [-1.923, 6.8, -1.923], [-5.77, 6.8, -1.923], [-1.923, 1.36, -1.923], [-3.846, 5.44, -1.923], [0.0, 0.0, -1.923], [0.0, 5.44, -1.923], [-3.846, 4.08, 0.0], [-3.846, 9.519, 0.0], [0.0, 4.08, 0.0], [-1.923, 8.159, 0.0], [1.923, 2.72, 0.0], [-1.923, 2.72, 0.0], [-1.923, 6.8, 1.923], [-5.77, 6.8, 1.923], [-1.923, 1.36, 1.923], [-3.846, 5.44, 1.923], [0.0, 0.0, 1.923], [0.0, 5.44, 1.923], [-3.846, 4.08, 3.846], [-3.846, 9.519, 3.846], [0.0, 4.08, 3.846], [-1.923, 8.159, 3.846], [1.923, 2.72, 3.846], [-1.923, 2.72, 3.846], [-1.937, 6.783, 5.743], [-5.765, 6.798, 5.787], [-1.924, 1.37, 5.778], [-3.855, 5.421, 5.783], [-0.007, 0.005, 5.787], [0.003, 5.447, 5.75], [0.023, 4.06, 7.641], [-1.966, 8.161, 7.634], [-3.879, 4.051, 7.716], [-1.913, 2.73, 7.712], [-5.758, 8.145, 7.732], [-3.856, 9.542, 7.734], [-1.986, 6.699, 9.451], [0.025, 5.507, 9.469], [-1.87, 1.375, 9.653], [-3.928, 5.386, 9.67], [-3.815, 10.852, 9.721], [-5.788, 6.851, 9.723], [-1.908, 7.78, 11.456], [-0.091, 4.418, 11.481], [-1.858, 2.782, 11.559], [-3.948, 3.937, 11.566], [1.84, 2.825, 11.665], [-3.73, 9.507, 11.706], [-3.931, 6.219, 13.336], [1.802, 5.93, 13.345], [-1.058, 6.019, 13.443], [-6.931, 5.886, 13.704], [-0.043, 3.128, 13.715], [-1.879, 8.879, 13.758], [-2.9, 3.354, 13.767], [-4.806, 8.817, 13.914], [-2.95, 7.33, 15.82], [0.981, 4.714, 15.817], [-1.119, 1.85, 15.824], [-4.692, 4.749, 15.882], [-1.931, 4.717, 15.854], [-0.034, 7.344, 15.854], [-5.79, 7.329, 15.943], [-3.876, 10.145, 16.027], [-3.852, 6.033, 18.234], [-4.859, 8.695, 18.301], [-0.041, 3.293, 18.119], [-0.979, 6.046, 18.2], [-1.932, 8.738, 18.172], [-6.709, 6.058, 18.32], [1.875, 6.026, 18.215], [-2.931, 3.286, 18.18], [-1.979, 4.655, 20.487], [-2.904, 7.404, 20.546], [-5.788, 7.395, 20.599], [0.872, 4.636, 20.402], [-0.052, 7.391, 20.546], [-4.858, 4.646, 20.523], [-3.86, 10.1, 20.506], [-0.977, 1.996, 20.419]]}, "structure_relaxed_in_r2scan": {"lattice_angstrom": [[3.846, 5.44, 0.0], [-7.693, 5.44, 0.0], [-0.072, -1.562, 38.82]], "species": ["Sc", "Sc", "Sc", "Sc", "Pd", "Pd", "Pd", "Pd", "Pd", "Pd", "Sc", "Sc", "Pd", "Pd", "Sc", "Sc", "Si", "Si", "Si", "Si", "Si", "Si", "Si", "Si", "Si", "Si", "Si", "Si", "Si", "Si", "Si", "Si", "Si", "Si", "Si", "Si", "Si", "Si", "Si", "Si", "Si", "Si", "Si", "Si", "Si", "Si", "Si", "Si", "Si", "Si", "Si", "Si", "Si", "Si", "Si", "Si", "Si", "Si", "Si", "Si", "Si", "Si", "Si", "Si", "Si", "Si", "Si", "Si", "Si", "Si", "Si", "Si", "Si", "Si", "Si", "Si", "Si", "Si", "Si", "Si", "Si", "Si", "Si", "Si", "Si", "Si", "Si", "Si", "Si", "Si", "Si", "Si", "Si", "Si", "Sc", "Sc", "Pd", "Pd", "Sc", "Sc", "Pd", "Pd", "Pd", "Pd", "Pd", "Pd", "Sc", "Sc", "Sc", "Sc", "Sc", "Pd", "Sc", "Pd", "Sc", "Pd", "Sc", "Pd", "Sc", "Pd", "Sc", "Pd", "Sc", "Pd", "Sc", "Pd"], "cartesian_positions_angstrom": [[-1.908, 2.119, -16.046], [0.038, 4.939, -15.975], [-5.724, 4.904, -15.915], [-3.852, 7.555, -15.865], [-1.107, 7.487, -15.901], [3.069, 5.021, -15.819], [0.922, 2.11, -15.865], [-2.82, 4.938, -15.88], [-0.965, 3.481, -13.965], [-2.864, 8.925, -13.758], [-3.889, 3.381, -13.806], [1.954, 3.725, -13.731], [1.193, 6.402, -13.678], [-4.694, 6.211, -13.269], [-1.832, 6.03, -13.363], [0.144, 0.923, -13.363], [-2.058, 2.692, -11.752], [0.054, 3.952, -11.696], [-1.83, 8.289, -11.556], [-3.905, 9.479, -11.553], [-5.67, 7.84, -11.479], [-3.868, 4.441, -11.454], [0.007, 5.363, -9.732], [1.866, 6.823, -9.73], [-1.85, 6.843, -9.66], [3.784, 5.434, -9.642], [-5.8, 6.741, -9.465], [-3.796, 5.532, -9.445], [-1.924, 2.687, -7.738], [-0.026, 4.091, -7.732], [-1.897, 8.185, -7.713], [-3.86, 9.514, -7.709], [1.893, 2.741, -7.636], [-3.809, 4.078, -7.627], [-1.915, 6.822, -5.781], [-5.777, 6.794, -5.75], [-1.922, 1.356, -5.788], [-3.835, 5.458, -5.742], [-0.004, -0.012, -5.775], [-0.01, 5.438, -5.787], [-3.846, 4.08, -3.846], [-3.846, 9.519, -3.846], [0.0, 4.08, -3.846], [-1.923, 8.159, -3.846], [1.923, 2.72, -3.846], [-1.923, 2.72, -3.846], [-1.923, 6.8, -1.923], [-5.77, 6.8, -1.923], [-1.923, 1.36, -1.923], [-3.846, 5.44, -1.923], [0.0, 0.0, -1.923], [0.0, 5.44, -1.923], [-3.846, 4.08, 0.0], [-3.846, 9.519, 0.0], [0.0, 4.08, 0.0], [-1.923, 8.159, 0.0], [1.923, 2.72, 0.0], [-1.923, 2.72, 0.0], [-1.923, 6.8, 1.923], [-5.77, 6.8, 1.923], [-1.923, 1.36, 1.923], [-3.846, 5.44, 1.923], [0.0, 0.0, 1.923], [0.0, 5.44, 1.923], [-3.846, 4.08, 3.846], [-3.846, 9.519, 3.846], [0.0, 4.08, 3.846], [-1.923, 8.159, 3.846], [1.923, 2.72, 3.846], [-1.923, 2.72, 3.846], [-1.935, 6.783, 5.741], [-5.76, 6.802, 5.786], [-1.92, 1.374, 5.775], [-3.854, 5.42, 5.778], [-0.002, 0.007, 5.784], [0.007, 5.448, 5.746], [0.03, 4.062, 7.631], [-1.962, 8.165, 7.624], [-3.874, 4.057, 7.708], [-1.909, 2.731, 7.706], [-5.746, 8.15, 7.727], [-3.848, 9.555, 7.733], [-1.974, 6.709, 9.438], [0.03, 5.504, 9.457], [-1.861, 1.37, 9.636], [-3.921, 5.402, 9.651], [-3.795, 10.855, 9.724], [-5.782, 6.874, 9.723], [-1.899, 7.803, 11.446], [-0.096, 4.405, 11.469], [-1.863, 2.772, 11.542], [-3.94, 3.958, 11.546], [1.86, 2.838, 11.69], [-3.716, 9.542, 11.741], [-3.947, 6.234, 13.336], [1.775, 5.9, 13.351], [-1.072, 6.042, 13.26], [-6.954, 5.857, 13.648], [-0.03, 3.09, 13.723], [-1.878, 8.875, 13.791], [-2.906, 3.333, 13.742], [-4.799, 8.795, 13.948], [-2.952, 7.322, 15.86], [1.004, 4.714, 15.843], [-1.15, 1.8, 15.804], [-4.66, 4.775, 15.88], [-1.916, 4.708, 15.84], [-0.046, 7.356, 15.895], [-5.801, 7.323, 15.95], [-3.855, 10.148, 16.021], [-3.844, 6.025, 18.26], [-4.864, 8.66, 18.35], [-0.048, 3.294, 18.124], [-0.977, 6.052, 18.194], [-1.946, 8.754, 18.232], [-6.675, 6.08, 18.382], [1.891, 6.018, 18.224], [-2.93, 3.281, 18.158], [-1.991, 4.67, 20.532], [-2.906, 7.416, 20.632], [-5.788, 7.402, 20.663], [0.839, 4.616, 20.405], [-0.044, 7.382, 20.556], [-4.859, 4.641, 20.596], [-3.88, 10.117, 20.568], [-0.971, 2.035, 20.435]]}}, {"contact_face": "(100)", "contact_strains_percent": [1.2, -4.6], "area_angstrom2": 62.8, "formula": "Pd30Sc25Si78", "electron_barrier_eV": 0.35, "hole_barrier_eV": 0.77, "interface_energy_J_per_m2": 0.46, "rough_electron_barriers_at_the_semiconductors_upper_and_lower_faces_from_the_field_in_its_middle_eV": [0.66, 0.04], "depth_of_the_deepest_atom_whose_bonding_differs_from_the_bulks_angstrom": 3.8, "k_mesh": [4, 4, 1], "largest_force_eV_per_angstrom": 0.104, "relaxation_settled": true, "thickest_mixed_layer_angstrom": 1.9, "contact_atoms": 55, "contact_atoms_over_3.6_angstrom_from_the_semiconductors": 30, "structure_from_the_learned_potential": {"lattice_angstrom": [[3.846, 5.44, 0.0], [-7.693, 5.44, 0.0], [-0.835, 4.581, 39.372]], "species": ["Sc", "Sc", "Sc", "Sc", "Sc", "Sc", "Pd", "Pd", "Pd", "Pd", "Pd", "Pd", "Si", "Si", "Si", "Si", "Si", "Si", "Sc", "Si", "Si", "Si", "Si", "Si", "Si", "Si", "Si", "Si", "Si", "Si", "Si", "Si", "Si", "Si", "Si", "Si", "Si", "Si", "Si", "Si", "Si", "Si", "Si", "Si", "Si", "Si", "Si", "Si", "Si", "Si", "Si", "Si", "Si", "Si", "Si", "Si", "Si", "Si", "Si", "Si", "Si", "Si", "Si", "Si", "Si", "Si", "Si", "Si", "Si", "Si", "Si", "Si", "Si", "Si", "Si", "Si", "Si", "Si", "Si", "Si", "Si", "Si", "Si", "Si", "Si", "Si", "Si", "Si", "Si", "Si", "Si", "Pd", "Pd", "Pd", "Pd", "Pd", "Pd", "Sc", "Sc", "Sc", "Sc", "Sc", "Sc", "Pd", "Pd", "Pd", "Pd", "Pd", "Pd", "Sc", "Sc", "Sc", "Sc", "Sc", "Sc", "Pd", "Pd", "Pd", "Pd", "Pd", "Pd", "Sc", "Sc", "Sc", "Sc", "Sc", "Sc", "Pd", "Pd", "Pd", "Pd", "Pd", "Pd"], "cartesian_positions_angstrom": [[-0.088, 4.18, -14.98], [-2.07, 1.556, -14.877], [-5.308, 7.888, -14.78], [-7.157, 5.133, -14.757], [-4.635, 3.341, -14.317], [-2.784, 6.097, -14.328], [-0.276, 6.142, -13.187], [2.138, 4.904, -13.11], [-0.035, 1.834, -12.977], [-1.92, 3.828, -13.067], [-5.283, 5.968, -12.855], [-3.576, 8.385, -12.754], [-2.325, 1.761, -11.989], [-1.528, 7.588, -11.863], [-3.542, 10.613, -11.882], [-3.817, 4.39, -11.805], [0.087, 4.176, -11.759], [-5.718, 8.117, -11.714], [-2.013, 9.43, -10.08], [-3.777, 5.545, -9.645], [-1.764, 6.669, -9.635], [1.756, 6.784, -9.657], [-5.682, 7.009, -9.598], [0.042, 5.195, -9.595], [-0.018, 0.312, -9.547], [-3.839, 4.116, -7.724], [-3.813, 9.59, -7.721], [-1.977, 2.696, -7.725], [-1.892, 8.129, -7.699], [-5.711, 8.213, -7.624], [-0.014, 3.984, -7.638], [-1.922, 6.78, -5.761], [-5.739, 6.812, -5.752], [-1.942, 1.346, -5.788], [-3.855, 5.437, -5.771], [0.028, 0.031, -5.769], [-0.006, 5.417, -5.774], [-3.846, 4.08, -3.846], [-3.846, 9.519, -3.846], [0.0, 4.08, -3.846], [-1.923, 8.159, -3.846], [1.923, 2.72, -3.846], [-1.923, 2.72, -3.846], [-1.923, 6.8, -1.923], [-5.77, 6.8, -1.923], [-1.923, 1.36, -1.923], [-3.846, 5.44, -1.923], [0.0, 0.0, -1.923], [0.0, 5.44, -1.923], [-3.846, 4.08, 0.0], [-3.846, 9.519, 0.0], [0.0, 4.08, 0.0], [-1.923, 8.159, 0.0], [1.923, 2.72, 0.0], [-1.923, 2.72, 0.0], [-1.923, 6.8, 1.923], [-5.77, 6.8, 1.923], [-1.923, 1.36, 1.923], [-3.846, 5.44, 1.923], [0.0, 0.0, 1.923], [0.0, 5.44, 1.923], [-3.846, 4.08, 3.846], [-3.846, 9.519, 3.846], [0.0, 4.08, 3.846], [-1.923, 8.159, 3.846], [1.923, 2.72, 3.846], [-1.923, 2.72, 3.846], [-1.93, 6.807, 5.78], [-5.748, 6.81, 5.763], [-1.947, 1.34, 5.778], [-3.844, 5.432, 5.779], [0.015, 0.018, 5.777], [-0.028, 5.427, 5.764], [-0.047, 3.999, 7.633], [1.956, 2.794, 7.634], [-3.864, 4.088, 7.723], [-3.8, 9.557, 7.718], [-1.918, 8.147, 7.726], [-1.983, 2.675, 7.722], [-0.059, 5.255, 9.574], [-5.729, 6.97, 9.57], [0.078, 0.116, 9.606], [1.83, 6.664, 9.602], [-1.899, 6.74, 9.627], [-3.889, 5.484, 9.631], [-5.772, 8.065, 11.705], [-0.016, 4.151, 11.704], [-1.688, 7.826, 11.71], [-4.093, 4.397, 11.714], [-3.375, 10.446, 11.864], [-2.408, 1.769, 11.862], [-3.71, 8.37, 12.946], [-2.077, 3.846, 12.949], [-0.147, 1.83, 12.896], [2.055, 4.946, 12.891], [-5.368, 6.017, 13.038], [-0.417, 6.2, 13.035], [-0.973, 8.826, 14.183], [-2.891, 6.107, 14.259], [-3.535, 10.63, 14.739], [-2.252, 1.584, 14.737], [-5.525, 7.97, 14.838], [-0.249, 4.24, 14.823], [-0.044, 1.97, 16.464], [-5.082, 5.624, 16.142], [-2.623, 3.896, 16.131], [1.951, 4.802, 16.466], [-3.163, 8.325, 16.136], [-0.711, 6.585, 16.152], [-3.492, 10.604, 18.033], [-0.969, 8.827, 17.804], [1.549, 7.049, 18.019], [-5.437, 7.903, 18.05], [-2.899, 6.108, 17.838], [-0.352, 4.307, 18.02], [-0.001, 1.997, 19.646], [-5.134, 5.651, 19.647], [-2.6, 3.874, 19.654], [1.938, 4.746, 19.656], [-3.212, 8.366, 19.645], [-0.69, 6.57, 19.641], [-3.539, 10.64, 21.443], [-0.996, 8.844, 21.232], [1.602, 7.011, 21.311], [-5.46, 7.914, 21.463], [-2.932, 6.134, 21.27], [-0.303, 4.259, 21.293], [0.016, 1.993, 23.127], [-5.24, 5.7, 23.162], [-2.508, 3.869, 22.921], [1.939, 4.733, 23.108], [-3.325, 8.466, 23.176], [-0.644, 6.474, 22.866]]}, "structure_relaxed_in_r2scan": {"lattice_angstrom": [[3.846, 5.44, 0.0], [-7.693, 5.44, 0.0], [-0.83, 4.59, 39.536]], "species": ["Sc", "Sc", "Sc", "Sc", "Sc", "Sc", "Pd", "Pd", "Pd", "Pd", "Pd", "Pd", "Si", "Si", "Si", "Si", "Si", "Si", "Sc", "Si", "Si", "Si", "Si", "Si", "Si", "Si", "Si", "Si", "Si", "Si", "Si", "Si", "Si", "Si", "Si", "Si", "Si", "Si", "Si", "Si", "Si", "Si", "Si", "Si", "Si", "Si", "Si", "Si", "Si", "Si", "Si", "Si", "Si", "Si", "Si", "Si", "Si", "Si", "Si", "Si", "Si", "Si", "Si", "Si", "Si", "Si", "Si", "Si", "Si", "Si", "Si", "Si", "Si", "Si", "Si", "Si", "Si", "Si", "Si", "Si", "Si", "Si", "Si", "Si", "Si", "Si", "Si", "Si", "Si", "Si", "Si", "Pd", "Pd", "Pd", "Pd", "Pd", "Pd", "Sc", "Sc", "Sc", "Sc", "Sc", "Sc", "Pd", "Pd", "Pd", "Pd", "Pd", "Pd", "Sc", "Sc", "Sc", "Sc", "Sc", "Sc", "Pd", "Pd", "Pd", "Pd", "Pd", "Pd", "Sc", "Sc", "Sc", "Sc", "Sc", "Sc", "Pd", "Pd", "Pd", "Pd", "Pd", "Pd"], "cartesian_positions_angstrom": [[-0.093, 4.181, -14.969], [-2.098, 1.565, -14.877], [-5.33, 7.911, -14.796], [-7.177, 5.137, -14.787], [-4.652, 3.345, -14.239], [-2.795, 6.104, -14.295], [-0.28, 6.148, -13.169], [2.133, 4.895, -13.092], [-0.028, 1.837, -13.003], [-1.919, 3.831, -13.044], [-5.286, 5.971, -12.902], [-3.594, 8.382, -12.749], [-2.297, 1.75, -12.002], [-1.558, 7.584, -11.851], [-3.527, 10.611, -11.906], [-3.807, 4.425, -11.816], [0.102, 4.159, -11.779], [-5.735, 8.085, -11.722], [-2.006, 9.474, -10.096], [-3.751, 5.539, -9.639], [-1.734, 6.693, -9.63], [1.752, 6.775, -9.662], [-5.684, 6.988, -9.607], [0.037, 5.18, -9.608], [-0.035, 0.298, -9.542], [-3.829, 4.119, -7.719], [-3.822, 9.59, -7.722], [-1.977, 2.685, -7.727], [-1.894, 8.129, -7.692], [-5.711, 8.191, -7.63], [-0.013, 3.98, -7.64], [-1.92, 6.782, -5.758], [-5.74, 6.811, -5.749], [-1.939, 1.346, -5.788], [-3.854, 5.434, -5.771], [0.026, 0.023, -5.772], [-0.005, 5.411, -5.777], [-3.846, 4.08, -3.846], [-3.846, 9.519, -3.846], [0.0, 4.08, -3.846], [-1.923, 8.159, -3.846], [1.923, 2.72, -3.846], [-1.923, 2.72, -3.846], [-1.923, 6.8, -1.923], [-5.77, 6.8, -1.923], [-1.923, 1.36, -1.923], [-3.846, 5.44, -1.923], [0.0, 0.0, -1.923], [0.0, 5.44, -1.923], [-3.846, 4.08, 0.0], [-3.846, 9.519, 0.0], [0.0, 4.08, 0.0], [-1.923, 8.159, 0.0], [1.923, 2.72, 0.0], [-1.923, 2.72, 0.0], [-1.923, 6.8, 1.923], [-5.77, 6.8, 1.923], [-1.923, 1.36, 1.923], [-3.846, 5.44, 1.923], [0.0, 0.0, 1.923], [0.0, 5.44, 1.923], [-3.846, 4.08, 3.846], [-3.846, 9.519, 3.846], [0.0, 4.08, 3.846], [-1.923, 8.159, 3.846], [1.923, 2.72, 3.846], [-1.923, 2.72, 3.846], [-1.93, 6.805, 5.774], [-5.748, 6.808, 5.754], [-1.943, 1.338, 5.769], [-3.845, 5.432, 5.774], [0.016, 0.02, 5.768], [-0.027, 5.429, 5.753], [-0.045, 4.002, 7.613], [1.96, 2.792, 7.614], [-3.858, 4.082, 7.709], [-3.801, 9.559, 7.696], [-1.92, 8.153, 7.709], [-1.977, 2.676, 7.697], [-0.054, 5.272, 9.54], [-5.725, 6.959, 9.541], [0.078, 0.124, 9.563], [1.836, 6.668, 9.564], [-1.897, 6.758, 9.615], [-3.882, 5.474, 9.616], [-5.821, 8.064, 11.65], [0.032, 4.15, 11.643], [-1.698, 7.815, 11.718], [-4.084, 4.42, 11.722], [-3.471, 10.5, 11.841], [-2.306, 1.72, 11.847], [-3.744, 8.375, 12.834], [-2.04, 3.844, 12.838], [-0.133, 1.844, 12.977], [2.041, 4.936, 12.953], [-5.391, 6.036, 12.973], [-0.396, 6.183, 12.958], [-0.967, 8.831, 14.093], [-2.89, 6.111, 14.188], [-3.49, 10.602, 14.686], [-2.303, 1.61, 14.695], [-5.5, 7.974, 14.81], [-0.276, 4.238, 14.797], [-0.048, 1.941, 16.374], [-5.048, 5.641, 16.156], [-2.614, 3.93, 16.175], [1.962, 4.826, 16.385], [-3.162, 8.292, 16.177], [-0.741, 6.565, 16.172], [-3.502, 10.616, 18.03], [-0.97, 8.825, 17.82], [1.569, 7.036, 18.047], [-5.452, 7.917, 18.058], [-2.898, 6.108, 17.898], [-0.333, 4.292, 18.03], [-0.016, 1.974, 19.668], [-5.137, 5.641, 19.666], [-2.589, 3.866, 19.682], [1.951, 4.775, 19.672], [-3.202, 8.372, 19.657], [-0.674, 6.558, 19.691], [-3.533, 10.638, 21.493], [-0.995, 8.835, 21.326], [1.603, 7.016, 21.408], [-5.447, 7.914, 21.522], [-2.935, 6.128, 21.334], [-0.298, 4.263, 21.344], [0.019, 1.987, 23.247], [-5.268, 5.705, 23.283], [-2.508, 3.907, 23.021], [1.955, 4.739, 23.237], [-3.329, 8.489, 23.292], [-0.672, 6.467, 22.978]]}}, {"contact_face": "(100)", "contact_strains_percent": [3.5, -6.8], "area_angstrom2": 83.7, "formula": "Pd40Sc35Si102", "electron_barrier_eV": 0.24, "hole_barrier_eV": 0.88, "interface_energy_J_per_m2": 0.44, "rough_electron_barriers_at_the_semiconductors_upper_and_lower_faces_from_the_field_in_its_middle_eV": [0.3, 0.19], "depth_of_the_deepest_atom_whose_bonding_differs_from_the_bulks_angstrom": 3.9, "k_mesh": [4, 2, 1], "largest_force_eV_per_angstrom": 0.077, "relaxation_settled": true, "thickest_mixed_layer_angstrom": 2.4, "contact_atoms": 75, "contact_atoms_over_3.6_angstrom_from_the_semiconductors": 41, "structure_from_the_learned_potential": {"lattice_angstrom": [[3.846, 5.44, 0.0], [-11.539, 5.44, 0.0], [2.113, -2.142, 39.345]], "species": ["Sc", "Sc", "Sc", "Sc", "Sc", "Sc", "Sc", "Sc", "Pd", "Pd", "Pd", "Pd", "Pd", "Pd", "Pd", "Si", "Pd", "Si", "Si", "Si", "Si", "Si", "Si", "Sc", "Sc", "Si", "Si", "Si", "Si", "Si", "Si", "Si", "Si", "Si", "Si", "Si", "Si", "Si", "Si", "Si", "Si", "Si", "Si", "Si", "Si", "Si", "Si", "Si", "Si", "Si", "Si", "Si", "Si", "Si", "Si", "Si", "Si", "Si", "Si", "Si", "Si", "Si", "Si", "Si", "Si", "Si", "Si", "Si", "Si", "Si", "Si", "Si", "Si", "Si", "Si", "Si", "Si", "Si", "Si", "Si", "Si", "Si", "Si", "Si", "Si", "Si", "Si", "Si", "Si", "Si", "Si", "Si", "Si", "Si", "Si", "Si", "Si", "Si", "Si", "Si", "Si", "Si", "Si", "Si", "Si", "Si", "Si", "Si", "Si", "Si", "Si", "Si", "Si", "Sc", "Si", "Si", "Si", "Si", "Si", "Si", "Pd", "Si", "Pd", "Pd", "Pd", "Pd", "Pd", "Pd", "Pd", "Sc", "Sc", "Sc", "Sc", "Sc", "Sc", "Sc", "Sc", "Pd", "Pd", "Pd", "Pd", "Pd", "Pd", "Pd", "Pd", "Sc", "Sc", "Sc", "Sc", "Sc", "Sc", "Sc", "Sc", "Pd", "Pd", "Pd", "Pd", "Pd", "Pd", "Pd", "Pd", "Sc", "Sc", "Sc", "Sc", "Sc", "Sc", "Sc", "Sc", "Pd", "Pd", "Pd", "Pd", "Pd", "Pd", "Pd", "Pd"], "cartesian_positions_angstrom": [[-5.507, 8.02, -14.856], [-7.326, 5.249, -14.784], [-7.918, 9.873, -14.815], [-9.889, 7.17, -14.762], [-4.679, 3.419, -14.455], [-2.809, 6.117, -14.494], [0.873, 6.253, -14.486], [-1.003, 3.464, -14.268], [-3.548, 8.44, -13.066], [-5.208, 6.041, -13.09], [-9.5, 5.07, -12.97], [1.659, 3.961, -13.017], [-7.837, 7.346, -12.849], [-0.559, 0.91, -12.972], [-1.128, 7.095, -12.344], [-2.47, 2.234, -12.114], [-2.764, 4.644, -11.985], [-7.328, 5.184, -11.853], [-10.139, 7.3, -11.897], [-0.292, 4.883, -11.922], [-5.234, 4.05, -11.738], [-5.728, 8.164, -11.841], [-7.724, 9.659, -11.792], [-3.368, 8.258, -10.218], [-4.008, 2.667, -9.816], [-1.821, 1.265, -9.784], [-4.015, 5.38, -9.718], [-5.777, 6.998, -9.648], [-7.694, 10.683, -9.635], [-9.756, 6.763, -9.618], [-7.704, 5.652, -9.567], [0.199, 5.202, -9.597], [-1.846, 6.097, -10.143], [-1.929, 2.668, -7.759], [-7.635, 4.188, -7.672], [-3.84, 4.156, -7.63], [-9.642, 8.084, -7.67], [-5.712, 8.255, -7.675], [-7.735, 9.456, -7.662], [0.01, 3.984, -7.649], [-5.772, 2.75, -7.724], [-5.736, 6.836, -5.784], [-1.9, 6.832, -5.795], [-9.631, 6.764, -5.747], [-1.942, 1.348, -5.789], [-7.666, 5.493, -5.734], [-3.816, 5.491, -5.728], [-11.561, 5.421, -5.772], [-0.012, 5.429, -5.781], [-7.693, 4.08, -3.846], [-3.846, 4.08, -3.846], [-7.693, 9.519, -3.846], [0.0, 4.08, -3.846], [-5.77, 8.159, -3.846], [-5.77, 2.72, -3.846], [-9.616, 8.159, -3.846], [-1.923, 2.72, -3.846], [-5.77, 6.8, -1.923], [-1.923, 6.8, -1.923], [-9.616, 6.8, -1.923], [-1.923, 1.36, -1.923], [-7.693, 5.44, -1.923], [-3.846, 5.44, -1.923], [-11.539, 5.44, -1.923], [0.0, 5.44, -1.923], [-7.693, 4.08, 0.0], [-3.846, 4.08, 0.0], [-7.693, 9.519, 0.0], [0.0, 4.08, 0.0], [-5.77, 8.159, 0.0], [-5.77, 2.72, 0.0], [-9.616, 8.159, 0.0], [-1.923, 2.72, 0.0], [-5.77, 6.8, 1.923], [-1.923, 6.8, 1.923], [-9.616, 6.8, 1.923], [-1.923, 1.36, 1.923], [-7.693, 5.44, 1.923], [-3.846, 5.44, 1.923], [-11.539, 5.44, 1.923], [0.0, 5.44, 1.923], [-7.693, 4.08, 3.846], [-3.846, 4.08, 3.846], [-7.693, 9.519, 3.846], [0.0, 4.08, 3.846], [-5.77, 8.159, 3.846], [-5.77, 2.72, 3.846], [-9.616, 8.159, 3.846], [-1.923, 2.72, 3.846], [-5.748, 6.795, 5.768], [-1.916, 6.811, 5.753], [-9.652, 6.77, 5.759], [-1.93, 1.349, 5.778], [-7.694, 5.465, 5.758], [-3.82, 5.434, 5.801], [-11.568, 5.405, 5.776], [-0.014, 5.442, 5.766], [-5.768, 2.793, 7.611], [-7.764, 9.4, 7.636], [-5.748, 8.198, 7.656], [-0.006, 4.054, 7.67], [-7.682, 4.125, 7.682], [1.855, 2.622, 7.718], [-1.916, 2.674, 7.744], [-3.818, 4.112, 7.784], [0.076, 5.69, 9.386], [-1.941, 6.944, 9.528], [-7.658, 5.496, 9.6], [-7.772, 10.626, 9.594], [-9.738, 6.61, 9.598], [-5.784, 6.929, 9.614], [-3.882, 5.553, 9.734], [-1.817, 1.348, 9.808], [-1.718, 4.001, 10.24], [-5.569, 2.845, 11.466], [-7.823, 9.425, 11.664], [-5.845, 7.931, 11.762], [-7.29, 4.761, 11.808], [0.269, 5.18, 11.755], [-10.263, 7.11, 11.826], [-3.135, 2.176, 11.876], [-3.616, 4.599, 12.087], [-0.755, 0.746, 12.798], [-1.678, 6.154, 12.668], [-9.602, 4.847, 12.731], [-7.951, 7.115, 12.841], [1.631, 3.743, 12.916], [-3.736, 8.113, 13.028], [-5.477, 5.809, 13.086], [-1.233, 3.409, 13.721], [-5.048, 3.178, 14.275], [0.722, 6.151, 14.43], [-8.1, 9.766, 14.722], [-10.149, 6.983, 14.626], [-7.66, 5.031, 14.695], [-5.776, 7.804, 14.781], [-3.171, 5.81, 14.759], [-1.131, 6.331, 16.421], [-3.498, 8.197, 16.203], [-9.84, 4.714, 16.432], [-0.886, 1.43, 15.95], [-3.094, 3.327, 16.142], [-5.472, 5.391, 16.241], [-8.001, 7.356, 16.38], [1.095, 3.886, 15.947], [-5.241, 3.105, 17.913], [-7.663, 5.097, 18.013], [-10.314, 7.038, 17.945], [-0.909, 3.834, 17.695], [-3.356, 5.796, 17.989], [-5.735, 7.809, 17.994], [-8.341, 9.721, 17.928], [1.101, 6.496, 17.912], [-1.123, 6.112, 19.547], [-3.577, 8.15, 19.708], [-9.952, 4.696, 19.554], [-0.753, 1.289, 19.781], [-3.034, 3.405, 19.483], [-5.517, 5.441, 19.72], [-8.018, 7.457, 19.54], [1.154, 4.057, 19.692], [-5.137, 3.103, 21.266], [-7.81, 5.011, 21.296], [-10.089, 7.085, 21.372], [-1.012, 3.708, 21.285], [-3.25, 5.849, 21.287], [-5.882, 7.732, 21.305], [-8.19, 9.821, 21.375], [0.938, 6.41, 21.415], [-1.086, 6.152, 23.165], [-3.573, 8.199, 22.878], [-10.03, 4.698, 23.163], [-0.686, 1.38, 22.978], [-2.962, 3.466, 23.154], [-5.574, 5.382, 22.856], [-8.097, 7.38, 23.174], [1.144, 3.953, 22.894]]}, "structure_relaxed_in_r2scan": {"lattice_angstrom": [[3.846, 5.44, 0.0], [-11.539, 5.44, 0.0], [2.117, -2.129, 39.452]], "species": ["Sc", "Sc", "Sc", "Sc", "Sc", "Sc", "Sc", "Sc", "Pd", "Pd", "Pd", "Pd", "Pd", "Pd", "Pd", "Si", "Pd", "Si", "Si", "Si", "Si", "Si", "Si", "Sc", "Sc", "Si", "Si", "Si", "Si", "Si", "Si", "Si", "Si", "Si", "Si", "Si", "Si", "Si", "Si", "Si", "Si", "Si", "Si", "Si", "Si", "Si", "Si", "Si", "Si", "Si", "Si", "Si", "Si", "Si", "Si", "Si", "Si", "Si", "Si", "Si", "Si", "Si", "Si", "Si", "Si", "Si", "Si", "Si", "Si", "Si", "Si", "Si", "Si", "Si", "Si", "Si", "Si", "Si", "Si", "Si", "Si", "Si", "Si", "Si", "Si", "Si", "Si", "Si", "Si", "Si", "Si", "Si", "Si", "Si", "Si", "Si", "Si", "Si", "Si", "Si", "Si", "Si", "Si", "Si", "Si", "Si", "Si", "Si", "Si", "Si", "Si", "Si", "Si", "Sc", "Si", "Si", "Si", "Si", "Si", "Si", "Pd", "Si", "Pd", "Pd", "Pd", "Pd", "Pd", "Pd", "Pd", "Sc", "Sc", "Sc", "Sc", "Sc", "Sc", "Sc", "Sc", "Pd", "Pd", "Pd", "Pd", "Pd", "Pd", "Pd", "Pd", "Sc", "Sc", "Sc", "Sc", "Sc", "Sc", "Sc", "Sc", "Pd", "Pd", "Pd", "Pd", "Pd", "Pd", "Pd", "Pd", "Sc", "Sc", "Sc", "Sc", "Sc", "Sc", "Sc", "Sc", "Pd", "Pd", "Pd", "Pd", "Pd", "Pd", "Pd", "Pd"], "cartesian_positions_angstrom": [[-5.498, 8.017, -14.889], [-7.321, 5.25, -14.795], [-7.937, 9.835, -14.844], [-9.924, 7.144, -14.788], [-4.654, 3.408, -14.47], [-2.822, 6.12, -14.475], [0.89, 6.21, -14.5], [-1.009, 3.432, -14.252], [-3.556, 8.41, -13.036], [-5.235, 6.028, -13.051], [-9.504, 5.048, -12.99], [1.67, 3.937, -12.992], [-7.836, 7.344, -12.865], [-0.573, 0.86, -12.952], [-1.148, 7.049, -12.344], [-2.527, 2.213, -12.171], [-2.791, 4.614, -11.94], [-7.357, 5.173, -11.859], [-10.13, 7.266, -11.933], [-0.308, 4.829, -11.921], [-5.274, 3.992, -11.769], [-5.73, 8.168, -11.865], [-7.7, 9.639, -11.788], [-3.371, 8.225, -10.147], [-4.03, 2.637, -9.799], [-1.822, 1.268, -9.803], [-4.04, 5.347, -9.746], [-5.791, 6.995, -9.655], [-7.704, 10.668, -9.635], [-9.768, 6.75, -9.619], [-7.717, 5.646, -9.564], [0.193, 5.194, -9.61], [-1.869, 6.069, -10.172], [-1.929, 2.672, -7.774], [-7.621, 4.202, -7.646], [-3.826, 4.182, -7.628], [-9.647, 8.071, -7.673], [-5.703, 8.249, -7.677], [-7.738, 9.452, -7.657], [0.01, 3.994, -7.648], [-5.75, 2.792, -7.69], [-5.732, 6.84, -5.782], [-1.894, 6.849, -5.794], [-9.639, 6.767, -5.744], [-1.942, 1.359, -5.8], [-7.673, 5.503, -5.724], [-3.805, 5.503, -5.725], [-11.568, 5.417, -5.77], [-0.013, 5.433, -5.78], [-7.693, 4.08, -3.846], [-3.846, 4.08, -3.846], [-7.693, 9.519, -3.846], [0.0, 4.08, -3.846], [-5.77, 8.159, -3.846], [-5.77, 2.72, -3.846], [-9.616, 8.159, -3.846], [-1.923, 2.72, -3.846], [-5.77, 6.8, -1.923], [-1.923, 6.8, -1.923], [-9.616, 6.8, -1.923], [-1.923, 1.36, -1.923], [-7.693, 5.44, -1.923], [-3.846, 5.44, -1.923], [-11.539, 5.44, -1.923], [0.0, 5.44, -1.923], [-7.693, 4.08, 0.0], [-3.846, 4.08, 0.0], [-7.693, 9.519, 0.0], [0.0, 4.08, 0.0], [-5.77, 8.159, 0.0], [-5.77, 2.72, 0.0], [-9.616, 8.159, 0.0], [-1.923, 2.72, 0.0], [-5.77, 6.8, 1.923], [-1.923, 6.8, 1.923], [-9.616, 6.8, 1.923], [-1.923, 1.36, 1.923], [-7.693, 5.44, 1.923], [-3.846, 5.44, 1.923], [-11.539, 5.44, 1.923], [0.0, 5.44, 1.923], [-7.693, 4.08, 3.846], [-3.846, 4.08, 3.846], [-7.693, 9.519, 3.846], [0.0, 4.08, 3.846], [-5.77, 8.159, 3.846], [-5.77, 2.72, 3.846], [-9.616, 8.159, 3.846], [-1.923, 2.72, 3.846], [-5.747, 6.804, 5.77], [-1.919, 6.81, 5.745], [-9.648, 6.774, 5.758], [-1.925, 1.35, 5.772], [-7.69, 5.467, 5.752], [-3.824, 5.432, 5.798], [-11.564, 5.407, 5.765], [-0.014, 5.447, 5.759], [-5.769, 2.779, 7.607], [-7.767, 9.416, 7.623], [-5.744, 8.21, 7.649], [0.001, 4.061, 7.656], [-7.674, 4.135, 7.67], [1.856, 2.625, 7.71], [-1.919, 2.68, 7.726], [-3.832, 4.117, 7.782], [0.099, 5.691, 9.388], [-1.941, 6.953, 9.538], [-7.645, 5.496, 9.585], [-7.768, 10.644, 9.576], [-9.723, 6.61, 9.578], [-5.78, 6.947, 9.605], [-3.898, 5.551, 9.729], [-1.806, 1.379, 9.788], [-1.751, 4.075, 10.212], [-5.593, 2.877, 11.454], [-7.794, 9.442, 11.642], [-5.877, 7.938, 11.761], [-7.291, 4.719, 11.78], [0.286, 5.218, 11.773], [-10.216, 7.079, 11.83], [-3.081, 2.21, 11.856], [-3.601, 4.595, 12.102], [-0.709, 0.732, 12.823], [-1.654, 6.185, 12.68], [-9.561, 4.814, 12.712], [-7.944, 7.108, 12.852], [1.645, 3.734, 12.865], [-3.746, 8.073, 12.998], [-5.497, 5.795, 13.052], [-1.193, 3.399, 13.681], [-5.074, 3.171, 14.257], [0.753, 6.168, 14.407], [-8.12, 9.743, 14.706], [-10.166, 6.957, 14.608], [-7.66, 5.022, 14.674], [-5.778, 7.8, 14.774], [-3.211, 5.795, 14.732], [-1.132, 6.348, 16.381], [-3.488, 8.193, 16.196], [-9.84, 4.721, 16.412], [-0.896, 1.452, 15.964], [-3.11, 3.318, 16.15], [-5.476, 5.374, 16.245], [-8.008, 7.323, 16.365], [1.056, 3.877, 15.891], [-5.229, 3.102, 17.949], [-7.665, 5.077, 18.033], [-10.336, 7.034, 17.945], [-0.911, 3.854, 17.696], [-3.357, 5.812, 18.015], [-5.748, 7.798, 18.019], [-8.355, 9.699, 17.927], [1.111, 6.512, 17.912], [-1.12, 6.105, 19.542], [-3.596, 8.13, 19.752], [-9.954, 4.693, 19.55], [-0.753, 1.277, 19.818], [-3.021, 3.391, 19.491], [-5.519, 5.457, 19.787], [-8.027, 7.466, 19.549], [1.15, 4.062, 19.728], [-5.136, 3.114, 21.33], [-7.823, 5.009, 21.336], [-10.105, 7.075, 21.406], [-1.007, 3.713, 21.332], [-3.242, 5.86, 21.333], [-5.888, 7.736, 21.358], [-8.2, 9.807, 21.409], [0.941, 6.412, 21.446], [-1.046, 6.143, 23.271], [-3.559, 8.216, 22.963], [-10.071, 4.701, 23.248], [-0.68, 1.391, 23.03], [-2.933, 3.463, 23.237], [-5.592, 5.356, 22.941], [-8.128, 7.378, 23.252], [1.141, 3.963, 22.96]]}}], "notes_on_the_results": {"notes": ["at electron barriers under 0.11 eV the Fermi level is inside r²SCAN's own conduction band, whose electrons may hold the barrier up", "in 3 of its 4 cells the two crystals have mixed, so the interface isn't abrupt: the barrier there is that of the mixed layer found, and not of the contact's own crystal and face, and the interface energy includes the heat of that reaction, as far as this thin cell and short search let it go", "the search could add or remove atoms at the chemical potentials given, as if from a reservoir, and the interface energy includes what that gained; had the two crystals been their only source, with pure elements left over, the same cells would give 0.70 J/m², or less if those elements reacted in turn"]}, "run_times": ["structure search with the learned potential PET-MAD, 4 runs (94 to 177 atoms): 438 to 740 s each on 16 vCPUs (AMD EPYC, Intel Xeon).", "r²SCAN relaxation in our DFT code, 4 runs (94 to 177 atoms): 69 to 198 s each on 16 vCPUs (AMD EPYC, Intel Xeon).", "r²SCAN single point in our DFT code (94 atoms): 297 s on 16 vCPUs (AMD EPYC).", "r²SCAN single point in our DFT code, 3 runs (126 to 177 atoms): 125 to 213 s each on 16 vCPUs (AMD EPYC)."]}